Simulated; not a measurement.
{"formula": "Tl3ErTm2Te6", "space_group": "C2/m", "property": "effective masses", "method": {"name": "r²SCAN+rVV10 without spin–orbit coupling or phonons, as the bare bands' conductivity masses, averaged over each edge's carriers at 300 K", "program": "Our DFT code and BoltzTraP2 26.3.1", "known_error": "We have no test with 4f electrons in the core, and in our tests against HSE06 with spin–orbit coupling, r²SCAN's mean masses were 8% off for the electrons of 12 semiconductors and 13% off for the holes of nine, which were mostly too light."}, "notes": ["A carrier's mass is the harmonic mean over directions.", "The distance to the next band is the least at one k-point, among the states within 0.1 eV of the edge.", "Spin–orbit coupling on its heavy atoms can change the masses markedly.", "Real 4f levels, which are left out, can lie within the gap, and then take the place of a band edge.", "Coordinates of k are in the reciprocal axes of the conventional cell.", "The remaining notes are on the crystal's structure and ground state.", "Er and Tm are calculated as trivalent, with their 4f electrons held in the core, so those moments and levels are left out. Their PAW files are pslibrary's, regenerated with an added f projector that was set by agreement with VASP.", "Tm's empty 4f level may really lie below the conduction band, and narrow the gap.", "Without spin–orbit coupling, a narrow gap in r²SCAN+rVV10 of a compound of Sb, Te, Hg or Tl can be too wide as well as too narrow.", "With spin–orbit coupling a gap in r²SCAN+rVV10 is usually too narrow, so it needn't be nearer the real one than the gap without.", "The ground state's values with spin–orbit coupling are our DFT code's without it, plus the changes that VASP finds in r²SCAN, since our DFT code can't add it with our PAW files that hold 4f electrons in the core."], "caution": "The crystal's structure or ground state is in some doubt; see the notes after the results.", "values": {"electron_mass_mₑ": 0.52, "electron_masses_by_direction_mₑ": {"along a": 0.37, "along b": 0.37, "normal to the ab plane": 3.1}, "electron_density_of_states_mass_mₑ": 2.7, "effective_density_of_conduction_states_at_300_K_per_cm3": 1.1e+20, "conduction_bottom_at": "near k = (0.55, 0.35, −0.37)", "distance_to_the_next_conduction_band_eV": 0.16, "hole_mass_mₑ": 0.22, "hole_masses_by_direction_mₑ": {"normal to the ab plane": 0.15, "along a": 0.28, "along b": 0.28}, "hole_density_of_states_mass_mₑ": 0.22, "effective_density_of_valence_states_at_300_K_per_cm3": 2.6e+18, "valence_top_at": "zone-boundary point k = (0, 0, 0.5)", "distance_to_the_next_valence_band_eV": 0.91}, "structure": {"cell": {"a": 7.552, "b": 13.079, "c": 8.475, "beta": 107.28}, "sites": [["Tl", "2a", 0, 0, 0], ["Tl", "4g", 0, 0.3337, 0], ["Er", "2d", 0, 0.5, 0.5], ["Tm", "4h", 0, 0.1667, 0.5], ["Te", "4i", 0.2364, 0, 0.7121], ["Te", "8j", 0.238, 0.3328, 0.7125]], "relaxed_in": "r²SCAN+rVV10", "starting_structure": "a calculated one from the Alexandria database"}, "ground_state": {"method": "r²SCAN+rVV10", "program": "our DFT code", "energy_above_hull_meV_per_atom": 0, "magnetic_order_without_4f_moments": "none"}, "notes_on_the_results": {"notes": ["The conduction band comes within 0.02 eV of its bottom at a point near k = (0.08, 1, −0.16) too.", "The remaining notes are on the crystal's structure and ground state.", "The ground state's band edges weren't searched for again with spin–orbit coupling, so its gap with that may be too wide."]}, "run_times": {"this_property": ["Our DFT code, r²SCAN+rVV10 single point with band energies, 6 runs (12 atoms, 63 k-points): from 17 s (bands at 55 k-points) to 83 s (bands at 275 k-points) on 16 vCPUs (Intel Xeon), summing to 5.1 min.", "Our DFT code, r²SCAN+rVV10 single point with band energies (12 atoms, 63 k-points, bands at 1 k-point): 35 s on 4 vCPUs (Intel Xeon).", "BoltzTraP2, band interpolation and Boltzmann transport (12 atoms, 4 bands, 693 irreducible k-points): 28 s on 4 vCPUs (Intel Xeon).", "Together these used 86 vCPU-minutes."]}}